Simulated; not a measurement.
{"formula": "Y4Hf3O12", "space_group": "P-1", "property": "point defect", "of": {"defect": "O vacancy", "site": ["O", "2i", 0.3287, 0.423, 0.534]}, "method": {"name": "HSE06 supercell at one k-point, with the atoms held where r²SCAN left them after a search in PBEsol, and corrected for its size", "program": "VASP 6.6.1, with our DFT code for the band gap and the permittivities, and pydefect 0.10.1 for the correction", "known_error": "Seven anion vacancies' levels were 0.5 eV from measured ones on average."}, "notes": ["VASP then ran HSE06 on seven of the defect's structures and on the perfect cell, with the atoms held. Those are the states that were stable in r²SCAN or might become so, and the hybrid hasn't tested any other charge. The valence-band top is the perfect cell's highest level, moved by r²SCAN's step from its k-point to the true top, and the gap of 6.1 eV is HSE06's by our DFT code. These values leave out spin–orbit coupling, which hardly changes the ground state's gap.", "The remaining notes are on the crystal's structure and ground state.", "The gap in r²SCAN is typically 20 to 30% too narrow, by our tests."], "caution": "Some of these results are doubtful; see the notes after them.", "structure": {"cell": {"a": 6.336, "b": 6.432, "c": 12.714, "alpha": 99.26, "beta": 99.21, "gamma": 99.31}, "sites": [["Y", "2i", 0.1139, 0.1332, 0.4016], ["Y", "2i", 0.1909, 0.3888, 0.6822], ["Y", "2i", 0.2045, 0.3902, 0.1815], ["Y", "2i", 0.358, 0.6951, 0.9483], ["Hf", "2i", 0.1073, 0.1426, 0.9055], ["Hf", "2i", 0.3525, 0.6708, 0.4476], ["Hf", "2i", 0.4911, 0.9929, 0.7467], ["O", "2i", 0.0647, 0.8337, 0.9622], ["O", "2i", 0.0698, 0.4129, 0.8426], ["O", "2i", 0.0916, 0.8182, 0.4615], ["O", "2i", 0.0952, 0.4338, 0.343], ["O", "2i", 0.1796, 0.0545, 0.7165], ["O", "2i", 0.1851, 0.0328, 0.2039], ["O", "2i", 0.3132, 0.402, 0.028], ["O", "2i", 0.3287, 0.423, 0.534], ["O", "2i", 0.4223, 0.076, 0.9046], ["O", "2i", 0.4263, 0.7005, 0.2944], ["O", "2i", 0.4273, 0.6835, 0.7783], ["O", "2i", 0.476, 0.1161, 0.4106]], "relaxed_in": "r²SCAN", "starting_structure": "a guess, made by putting other elements into another crystal's structure, and relaxing or resizing it with learned potentials"}, "values": {"host_band_gap_eV": 6.12, "stable_charges": [2, 1, 0], "further_charges_may_be_stable": true, "transition_levels": [{"charges": "+2/+1", "above_valence_band_eV": 3.91, "below_conduction_band_eV": 2.21}, {"charges": "+1/0", "above_valence_band_eV": 4.22, "below_conduction_band_eV": 1.89}]}, "ground_state": {"method": "r²SCAN", "program": "our DFT code", "energy_above_hull_meV_per_atom": 10, "magnetic_order": "none"}, "notes_on_the_results": {"notes": ["Charges from +2 to −4 were calculated, in a supercell of 114 atoms whose images lie 9.7 Å apart. There, at one mean-value k-point, away from Γ, VASP relaxed 19 defect structures with PBEsol, and then, with r²SCAN, the best at each charge that the defect held. A relaxation stops, often at its first step in the second functional, once it is predicted to gain under 4 meV more in the first or 8 meV in the second, and that gain is counted. One that runs out of steps may have up to 50 meV left. The size correction (after Kumagai and Oba) uses a static permittivity of 17 to 21 by axis. Of three sites it is on the one that is lowest at a charge of +2, by 0.27 and 0.67 eV in PBEsol. Its other charges were started only there, and on another site its levels may differ. Of the twelve sites that O has, only three were calculated.", "The study in r²SCAN has these doubts. A charge more negative than −2 would be unusual for this defect, and isn't counted. Whether a charge more negative than 0 is stable isn't known, since that turns on an energy that this method can't give. The hybrid ran only on its structures, so a level beside a charge of −3 isn't settled here either.", "As the Fermi level rises through the gap, the defect's charge seems to go from +2 to +1, then 0, then −3, then −4. (+2/+1) lies 3.91 eV above the valence-band top and 2.21 eV below the conduction-band bottom. (+1/0) lies 4.22 eV above the valence-band top and 1.89 eV below the conduction-band bottom. (0/−3) isn't settled, and came out 5.49 eV above the valence-band top and 0.63 eV below the conduction-band bottom. It takes more than one electron at once, but there the charge −1 lies 0.05 eV higher and −2 lies 0.08 eV higher, so near that a negative U isn't shown. (−3/−4) isn't settled, and came out 5.61 eV above the valence-band top and 0.50 eV below the conduction-band bottom.", "Counting from the valence-band top, the study from r²SCAN's energies, in the same gap, has (+2/+1) at 3.83 eV; (+1/0) at 4.23 eV; (0/−3) at 5.42 eV; (−3/−4) at 5.58 eV. Not all of that study's levels are settled.", "At a charge of +2, its 2 nearest Hf (at first 2.08 to 2.19 Å away) move by 0.1 to 0.5 Å outwards, and its 2 nearest Y (at first 2.23 to 2.37 Å away) move about 0.1 Å outwards. At a charge of +1, with one unpaired electron and 75% of the atoms' spin on two Y and two Hf, its 2 nearest Hf (at first 2.08 to 2.19 Å away) move by up to 0.4 Å outwards, and its 2 nearest Y (at first 2.23 to 2.37 Å away) move by under 0.05 Å on average. At a charge of 0, its 2 nearest Hf (at first 2.08 to 2.19 Å away) move by under 0.05 Å on average, and its 2 nearest Y (at first 2.23 to 2.37 Å away) move about 0.05 Å inwards. At a charge of −3, with one unpaired electron and 47% of the atoms' spin on two Hf, its 2 nearest Hf (at first 2.08 to 2.19 Å away) move by up to 0.3 Å inwards, and its 2 nearest Y (at first 2.23 to 2.37 Å away) move about 0.1 Å inwards. At a charge of −4, its 2 nearest Hf (at first 2.08 to 2.19 Å away) move by up to 0.3 Å inwards, and its 2 nearest Y (at first 2.23 to 2.37 Å away) move about 0.1 Å inwards.", "At a charge of −3 or −4 the defect has more electrons than its kind usually holds. The extra electrons may be trapped on the host's atoms beside it, and no run shows whether they would be lower if trapped far away.", "HSE06 often makes so wide a gap too narrow, by a few tenths of an eV or, in the widest, by over 2 eV, so levels may lie further from one edge or both than is given, and one just inside the true gap may be missed.", "The remaining notes are on the crystal's structure and ground state.", "The crystal lies 10 meV per atom above another structure of this formula, one from our own calculations in space group P-1 too but with its atoms arranged differently."]}, "run_times": {"this_property": ["Our DFT code, r²SCAN single point (38 atoms, 24 k-points): 10 s on 16 vCPUs (AMD EPYC).", "Our DFT code, HSE06 single point with band energies (38 atoms, 12 k-points, bands at 6 k-points): 7.8 min on 16 vCPUs (AMD EPYC).", "Our DFT code, r²SCAN single point with band energies (38 atoms, 50 k-points, bands at 4 k-points): 20 s on 16 vCPUs (Intel Xeon).", "Our DFT code, r²SCAN DFPT Γ-point phonons, permittivity and Born charges with their ground state (38 atoms, 24 k-points, further k-points of its own for the field's response): 3.6 min on 16 vCPUs (AMD EPYC).", "pydefect, finite-size charge corrections, 30 runs: 2 to 4 s each on 4 vCPUs (AMD EPYC), summing to 86 s.", "Its runs, timed or not, include those on the perfect crystal, and the semilocal search for the defect's structures."]}}